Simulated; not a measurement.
{"fragment": "Co(iPr-amd)2", "formula": "CoC16H34N4", "covered_by": "Si*, 22 in the cell, or 14.1 a nm²", "abbreviations": {"iPr-amd": "N,N'-diisopropylacetamidinate, C8H17N2"}, "face": "CoSi(100)", "about": "Part of a network of reactions for the thermal atomic layer deposition of CoSi on itself. The slab was cut from the crystal at rev-vdW-DF2's lattice (a = 4.419 Å), and is 7.5 Å thick, with its lowest 50% of atoms held and Co and Si outermost. In rev-vdW-DF2 it had the lowest surface energy, by only 1 to 3%, of 29 endings of 6 low-index faces that aren't polar, each in its smallest cell, at chemical potentials midway between those of the film's equilibria with its two neighbouring solids. In rev-vdW-DF2's tests of this slab with Cl, CO and an adatom, a finer k-mesh than the energies' moved an energy of adsorption by up to 0.008 eV (0.5%), a wider cell (where the site was the same) by 0.005 eV (0.3%), and more held layers by 0.01 eV (0.7%), where the percentages are of those energies' mean size. The clean slab has no moment in rev-vdW-DF2, but r²SCAN+rVV10 has a magnetic state that is 20 meV an atom lower, which isn't used.", "method": "Plane-wave PAW DFT in our DFT code. rev-vdW-DF2 made the structures and vibrations, from starts that learned potentials proposed, and r²SCAN+rVV10, optB88-vdW and RPBE are single points on those structures. optB88-vdW is close kin to rev-vdW-DF2, so their agreement shows little. RPBE has no dispersion, so it binds large fragments too weakly, to the slab and to each other. A star marks what is adsorbed. Energies are electronic, with no zero-point energy unless they say so. PET-MAD ran with D3 dispersion. The slab is Co64Si64, with its lowest 64 atoms held, in a cell of 1.56 nm² by 30 Å, with a dipole correction. Its k-mesh is 2×2 shifted for structures and 2×2 shifted for energies, which are extrapolated from a Gaussian smearing of 0.2 eV. Each energy had a search for lower electronic states. rev-vdW-DF2's also tested for a magnet, and the other methods have spin only where it found one. In a bond or a structure the slab's atoms are marked (s) and the layer's (l), and z is from the slab's highest atom under the layer alone. Atoms count as bonded within 1.22 times the sum of their covalent radii plus 0.1 Å, and hollows of different stacking aren't told apart. Wavenumbers are with the slab held still, so by the reduced mass the stretch of a bond to one of its atoms is too low, by up to about half where that atom is much the lighter. The layer is held still too, so the stretch of a heavy atom's bond to one of its light atoms can be several times too low. The layer serves as the surface. Its atoms stay near their places in the lowest arrangement found in which all touch the slab, and none of the slab's moves by over about 1.8 Å. Each energy is taken against that layer alone. Whatever the equation names is added to the whole layer. Whether such a layer would form, or last at a process's temperature, isn't tested here.", "the_layer_alone_in_rev-vdW-DF2": {"copies_by_their_bonds": {"Si to 1 Co and 1 Si": 10, "Si to 2 Co and 2 Si": 4, "Si to 2 Co and 3 Si": 2, "Si to 1 Co": 2, "Si to 2 Co and 1 Si": 2, "Si to 1 Si": 2}, "contacts_of_bonding_length_between_copies": {"Si–Si": 30}}, "known_errors": ["Against 9 binding energies of H, O and small molecules on Ru, Rh and Ir, derived from measurements, the mean absolute error was 0.33 eV (29% of the mean size) in rev-vdW-DF2, 0.49 (43%) in r²SCAN+rVV10, 0.33 (29%) in optB88-vdW and 0.29 (25%) in RPBE. In rev-vdW-DF2, all of them were too strong. RPBE's error is mostly that of NH₃ and two alkanes, which it binds too weakly or not at all. In rev-vdW-DF2, 7 differences between them of over 0.2 eV (0.61 on average) were 25% off, and 100% had the right sign. So rev-vdW-DF2 missed our pass mark (0.2 eV and 25%, with differences under 50% off and 85% right in sign). Trends between faces are barely tested. No measured case had a halogen, a precursor or a large ligand, or was on Mo or a compound.", "In all 26 whole reactions that were checked against tabulated enthalpies (of metal halides, carbonyls and RuO₄), all four methods put the way from the gaseous precursor to the film too far uphill, by a mean 1.6 to 1.9 eV a molecule (47% to 57% of the mean size). Their spread doesn't show this error, and how it's shared among the steps is unknown.", "That check is of clean faces. Among spectators only two values were checked, water's binding among O on Ru and CO's barrier to burning among O on Rh (with 0.44 of a layer, against the measured 0.5), and the mean absolute error was 0.18 eV (20% of the mean size) in rev-vdW-DF2, 0.33 (37%) in r²SCAN+rVV10, 0.18 (21%) in optB88-vdW and 0.27 (30%) in RPBE. These are too few for a pass.", "A lower arrangement may exist. A fragment that is no step's reactant has seldom had such a start.", "Of 161 random states and tops on covered faces, a search twice as long from another seed found one lower by over 0.1 eV for 29 (18%), by 1.12 eV at most, and only a higher one for 25. It found one for 1 of the 2 that had none.", "In 14 random cases with no spin in the narrower cells, VASP's r²SCAN+rVV10 gave the saddles' heights over their two ends within 0.008 eV of this program's on average (1.0% of their mean size), and 0.04 eV at worst."], "search": "The learned potential PET-MAD relaxed 112 starts, and then 96 changes to the lowest. The starts brought the free molecule down onto the layer, so a lower form may lie behind a barrier. Another learned potential relaxed the lowest again, with more starts. DFT relaxed 5 of the proposed structures. The given state is from one that was taken from the path of a step.", "reaction": "Co(iPr-amd)2(g) → Co(iPr-amd)2*", "its_energy_eV": {"covered": {"rev-vdW-DF2": -2.39, "r²SCAN+rVV10": -1.64, "optB88-vdW": -2.69, "RPBE": 0.98, "range": "3.67 eV, 191% of their mean size (1.05 eV without RPBE)", "signs": "differ, but only by RPBE's"}, "clean": {"rev-vdW-DF2": -4.35, "r²SCAN+rVV10": -3.99, "optB88-vdW": -4.43, "RPBE": -0.25}}, "rise_from_the_clean_face_eV": {"rev-vdW-DF2": 1.96, "r²SCAN+rVV10": 2.35, "optB88-vdW": 1.74, "RPBE": 1.23, "range": "1.12 eV, 62% of their mean size (0.61 eV without RPBE)", "signs": "agree"}, "in_rev-vdW-DF2": {"bonded": "Co to 3 Si; N to 1 Si (×2)", "bonded_on_the_clean_face": "Co to 3 Co and 2 Si; N to 1 Si (×2); N to 1 Co (×2)", "bonds_to_the_slab_Å": {"Co1–Si(l)": [2.38, 2.39, 2.78], "N7–Si(l)": [1.86], "N18–Si(l)": [1.78]}, "own_bonds_Å": {"Co1–C6": 2.06, "C2–C6": 1.51, "Co1–N7": 2.28, "C6–N7": 1.44, "N7–C8": 1.5, "C8–C10": 1.53, "C8–C14": 1.52, "C6–N18": 1.41, "N18–C19": 1.49, "C19–C21": 1.53, "C19–C25": 1.53, "C29–C33": 1.51, "Co1–N34": 1.98, "C33–N34": 1.33, "N34–C35": 1.46, "C35–C37": 1.52, "C35–C41": 1.53, "Co1–N45": 2.1, "C33–N45": 1.33, "N45–C46": 1.46, "C46–C48": 1.54, "C46–C52": 1.52}, "bader_charge_e": -1.32, "bader_charges_e": {"Co1": 0.49, "C2": 0.03, "C6": 0.59, "N7": -1.29, "C8": 0.32, "C10": 0.02, "C14": -0.0, "N18": -1.37, "C19": 0.34, "C21": 0.03, "C25": 0.01, "C29": 0.01, "C33": 1.01, "N34": -1.11, "C35": 0.38, "C37": 0.03, "C41": 0.01, "N45": -1.11, "C46": 0.38, "C48": 0.01, "C52": 0.03}, "work_function_eV": {"the_layer_alone": 4.49, "with_it": 3.48}, "moment_of_the_cell_μB": 0.92, "wavenumbers_cm-1": "46 49 59 64 70 83 86 88 92 99 113 117 126 133 141 152 157 168 173 178 181 183 189 195 209 223 228 244 248 264 273 286 295 305 312 314 324 334 355 362 387 396 402 407 417 434 458 460 486 508 520 567 571 613 651 791 795 808 812 851 864 886 891 892 896 906 907 915 923 926 932 951 964 992 1001 1006 1030 1084 1095 1096 1105 1108 1112 1120 1142 1144 1155 1161 1165 1171 1222 1275 1279 1283 1289 1301 1316 1319 1328 1335 1339 1343 1348 1350 1352 1356 1359 1364 1367 1406 1411 1413 1414 1417 1421 1422 1424 1425 1428 1430 1432 1435 1437 1440 1443 1449 1454 1456 1457 1463 1489 2834 2872 2877 2920 2922 2925 2929 2930 2936 2946 2948 2951 2954 2963 2982 2982 2986 2989 2996 2998 3000 3005 3006 3011 3012 3018 3018 3020 3039 3046 3048 3051 3056 3062", "structure_Å": "Co1 0.00 0.00 3.96; C2 1.16 0.77 6.62; H3 0.43 1.54 6.87; H4 2.05 0.92 7.25; H5 0.72 -0.21 6.87; C6 1.46 0.86 5.15; N7 2.20 -0.21 4.52; C8 2.88 -1.18 5.44; H9 2.16 -1.44 6.23; C10 4.12 -0.52 6.06; H11 4.84 -0.25 5.27; H12 3.89 0.37 6.64; H13 4.62 -1.24 6.73; C14 3.32 -2.47 4.76; H15 2.49 -2.99 4.27; H16 4.11 -2.28 4.01; H17 3.74 -3.15 5.52; N18 1.58 2.15 4.59; C19 2.36 3.28 5.18; H20 2.14 4.11 4.49; C21 1.93 3.78 6.57; H22 2.42 4.75 6.74; H23 0.85 3.93 6.65; H24 2.26 3.11 7.37; C25 3.87 3.05 5.15; H26 4.18 2.30 5.89; H27 4.41 3.99 5.37; H28 4.20 2.71 4.15; C29 -2.84 -0.56 6.68; H30 -3.83 -0.53 6.19; H31 -2.82 0.25 7.42; H32 -2.76 -1.51 7.22; C33 -1.72 -0.39 5.68; N34 -1.45 0.76 5.07; C35 -2.32 1.93 5.25; H36 -2.65 1.94 6.30; C37 -1.57 3.23 5.00; H38 -2.25 4.09 5.10; H39 -0.74 3.36 5.71; H40 -1.14 3.25 3.99; C41 -3.56 1.86 4.36; H42 -4.11 0.91 4.49; H43 -3.27 1.92 3.30; H44 -4.25 2.69 4.57; N45 -0.86 -1.35 5.33; C46 -1.16 -2.75 5.61; H47 -1.35 -2.85 6.70; C48 -2.40 -3.26 4.87; H49 -2.23 -3.21 3.78; H50 -3.29 -2.66 5.09; H51 -2.62 -4.31 5.13; C52 0.05 -3.63 5.29; H53 0.33 -3.51 4.23; H54 0.91 -3.35 5.92; H55 -0.18 -4.69 5.46; Si(l) -0.36 -1.28 1.97; Si(l) -0.53 1.14 1.94; Si(l) 1.49 2.04 2.81; Si(l) 2.74 0.06 2.76"}, "notes": ["Each method takes the free molecule at its own lowest spin, with 1 unpaired electron in rev-vdW-DF2, but 3 in r²SCAN+rVV10 and 3 in RPBE. On the surface they all began from rev-vdW-DF2's spin, so one that favours another may bind it too weakly, by up to several tenths of an eV.", "Co(iPr-amd)2* is bound differently on the clean face (Co to 3 Co and 2 Si; N to 1 Si (×2); N to 1 Co (×2)), so the two faces' values are of unlike states."], "doubts": ["Some of these results are doubtful; see the notes after them."], "notes_on_the_results": {"doubts": ["Co(iPr-amd)2* moves an atom of the slab or the layer by 0.91 Å, so it doesn't simply lie on the face as that was cut.", "Co(iPr-amd)2* has a moment, but r²SCAN+rVV10 would make the whole slab a magnet. So that method ran without spin, and its energy includes rev-vdW-DF2's change with spin, of -0.09 eV.", "Co(iPr-amd)2* on the clean face has a moment, but r²SCAN+rVV10 would make the whole slab a magnet. So that method ran without spin, and its energy includes rev-vdW-DF2's change with spin, of -0.08 eV."]}, "run_times": ["a search for a fragment's layers with the learned potential PET-MAD (160 atoms): 7,965 s on 16 vCPUs (AMD EPYC).", "anneals by molecular dynamics, and relaxations with a learned potential, and not DFT (150 atoms): 121 s on one shared H100.", "relaxations with a learned potential, and not DFT, 2 runs (150 to 205 atoms): 2 to 63 s each on one shared H100.", "rev-vdW-DF2 relaxation of a slab in our DFT code, 10 runs (150 to 205 atoms): 144 to 3,652 s each on 16 vCPUs (AMD EPYC, Intel Xeon, Intel Xeon 6975P-C).", "rev-vdW-DF2 single point on a slab in our DFT code, with a search for lower electronic states, 5 runs (150 to 205 atoms): 52 to 2,143 s each on 16 vCPUs (AMD EPYC, AMD EPYC 9755).", "a search for a fragment's poses with the learned potential PET-MAD (205 atoms): 3,063 s on 16 vCPUs (Intel Xeon).", "r²SCAN+rVV10 single point on a slab in our DFT code, with a search for lower electronic states, 2 runs (150 to 205 atoms): 496 to 789 s each on 16 vCPUs (AMD EPYC 9755, Intel Xeon).", "optB88-vdW single point on a slab in our DFT code, with a search for lower electronic states, 2 runs (150 to 205 atoms): 60 to 4,870 s each on 16 vCPUs (AMD EPYC, AMD EPYC 9755).", "RPBE single point on a slab in our DFT code, with a search for lower electronic states, 2 runs (150 to 205 atoms): 80 to 2,050 s each on 16 vCPUs (AMD EPYC 9755, Intel Xeon).", "rev-vdW-DF2 force constants of an adsorbate by finite differences in our DFT code, 10 runs (205 atoms): 3,772 to 5,790 s each on 16 vCPUs (AMD EPYC 9755, Intel Xeon Platinum 8488C)."]}